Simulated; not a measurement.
{"formula": "ScTaB4", "space_group": "P6/mmm", "property": "optical response and colour of a metal", "method": {"name": "r²SCAN", "program": "dft", "known_error": "In our tests on 21 metals, its reflectance near 633 nm missed the measured one by 4 percentage points in the median, but by 19 to 28 in copper, TiN and AuAl₂, and in an earlier test by 38 in VN."}, "notes": ["The spectrum is that of independent particles, without local fields or spin–orbit coupling. The free electrons' damping isn't calculated, but taken as 0.1 eV. The transitions between bands are smeared by 0.1 eV, and their lifetimes, which would smooth peaks and dips, are left out.", "A reflectance is a flat surface's at normal incidence, and the colour is that of its mirror reflection in daylight. They and ε are means over polarisations. The film is free-standing and has that mean ε, and the sunlight is AM1.5G. The sphere is far smaller than the wavelength, and a value for a range is a mean over photon energy.", "The lowest plasmon is taken as the first energy at which ε₁ rises through zero with an ε₂ under 2, or under 5 if that zero is sharp. The strongest peak of energy loss can lie far higher. Over 8 eV ε₁ often grazes zero, so the plasmon can be many eV wide, and another zero could have counted. Its energy hasn't been tested against measurement."], "caution": "The crystal's structure or ground state is in some doubt; see the notes after the results.", "structure": {"cell": {"a": 3.083, "c": 6.876}, "sites": [["Sc", "1a", 0, 0, 0], ["Ta", "1b", 0, 0, 0.5], ["B", "4h", "1/3", "2/3", 0.2559]], "relaxed_in": "r²SCAN", "starting_structure": "a calculated one from the Open Quantum Materials Database"}, "values": {"unscreened_plasma_energy_of_free_electrons_eV": 4.55, "least_unscreened_plasma_energy_over_polarisations_eV": 3.78, "polarisation_of_plasmon_and_onset": "across c", "lowest_plasmon_eV": 22.17, "interband_onset_eV": null, "reflectance_percent": {"450 nm": 51, "550 nm": 53, "633 nm": 55, "650 nm": 55}, "permittivity_at_633_nm": {"ε1": 2.1, "ε2": 23}, "interband_ε2": {"0.5 eV": 17, "0.75 eV": 25, "1 eV": 31, "1.25 eV": 29, "1.5 eV": 26, "2 eV": 22, "3 eV": 15, "5 eV": 8.6}, "colour_CIELAB": {"L*": 78, "a*": 1, "b*": 2, "C*": 2}, "sunlight_absorbed_by_an_opaque_piece_percent": 44, "daylight_through_a_10_nm_film_percent": 21, "width_of_hyperbolic_range_eV": 0.0, "absorption_of_a_small_sphere_in_water_um2_per_um3": {"400 to 700 nm": 14, "700 to 1350 nm": 4.6}, "mean_interband_ε2_from_800_to_2500_nm": 27}, "ground_state": {"method": "r²SCAN", "program": "dft", "energy_above_hull_meV_per_atom": 11, "magnetic_order": "none"}, "notes_on_the_results": {"notes": ["The free electrons' plasma energy is 4.55 eV (4.9 across c and 3.8 along c). The plasmon is given for light polarised across c, where the crystal conducts best. That polarisation's ε₁ first rises through zero at 0.82 eV, but with an ε₂ of 30 that is too damped to count as a plasmon. The lowest zero that is sharp, or has little loss, is the plasmon at 22.17 eV.", "Up to 8 eV, the mean ε₂ of the transitions between bands has a local peak of 31 at 1.0 eV. For light polarised across c, the ε₂ of the transitions between bands is already over 1 at 0.3 eV, the lowest energy that is looked at, so no onset is given. A clear window, in which it stays under 1 just above the plasmon, is looked for only where the plasmon lies under 5 eV.", "The absorption of a small sphere of it in water has no strong, clear peak between 0.5 and 5 eV, but rises to 51 μm² per μm³ by 5 eV. The sphere's plasmon needs ε₁ near −3.5 and a small ε₂.", "From 2.47 eV to 3.33 eV, ε₁ is negative for one polarisation and positive for another, and that is the widest of several such stretches. But to count as hyperbolic it has to be larger in size than ε₂ in both, and no such range is 0.05 eV wide. Within that stretch it comes nearest at 2.76 eV, where ε is −1.5 + 16i across c and 2.6 + 17i along c.", "The remaining notes are on the crystal's structure and ground state.", "The crystal lies 11 meV per atom above another structure of this formula, one from Alexandria in space group Immm."]}, "run_times": {"this_property": ["r²SCAN single point with independent-particle optics (6 atoms, 1,372 k-points, 50 bands, k·p interpolation between the k-points): 32 s on 4 vCPUs (AMD EPYC)."]}}